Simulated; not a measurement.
{"formula": "KAu2O4", "space_group": "I4_1/a", "property": "relaxed structure and formation energy", "method": {"name": "r²SCAN", "program": "our DFT code", "known_error": "On oxides and halides in our tests, it missed measured formation enthalpies by 0.07 eV per atom and volumes by 1% on average. Its competing phases and elements may have used any of our builds. Put on one zero, their energies agreed within 0.13 meV per atom in nine of ten, but about one magnetic run in fifty ended in another state."}, "notes": ["A learned potential took the relaxation's first steps, and DFT finished it. No distortion of lower symmetry was looked for, except any that an order of spins or orbitals brings, so the crystal may be unstable against one.", "The values with spin–orbit coupling rest on a further run, with no atom moved and the spins started along c. All the others leave it out. In our tests on six compounds, our DFT code and VASP differed by 0.01 eV per atom on average in the coupling's effect on the formation energy.", "The hull is built from a list of measured and predicted phases of these elements, in the same method. Most of those were relaxed by a learned potential and then loosely by DFT, which in a few left the potential's cell as it was.", "In our tests the cohesive energies of 22 transition metals missed by 0.4 eV per atom on average, and a compound carries its elements' errors in proportion.", "The states at the Fermi level are averaged over about 0.1 eV.", "The formation energy is relative to bcc K, fcc Au and O₂ molecules.", "Without a U, r²SCAN can turn an insulating oxide or halide with moments into a metal.", "r²SCAN can give a metal moments that are too large, or that the real one lacks, and can choose the wrong order."], "caution": "Some of these results are doubtful; see the notes after them.", "structure": {"origin_choice": 2, "cell": {"a": 6.518, "c": 10.119}, "sites": [["K", "4a", 0, 0.25, 0.125], ["Au", "8d", 0, 0, 0.5], ["O", "16f", 0.147, 0.0056, 0.3298]], "relaxed_in": "r²SCAN", "before_relaxation": {"source": "a calculated one from the Alexandria database", "space_group": "I4_1/a", "origin_choice": 2, "cell": {"a": 6.685, "c": 10.244}, "sites": [["K", "4a", 0, 0.25, 0.125], ["Au", "8d", 0, 0, 0.5], ["O", "16f", 0.1475, 0.0043, 0.3293]]}}, "values": {"formation_energy_eV_per_atom": -0.578, "energy_above_hull_meV_per_atom": 0, "cohesive_energy_eV_per_atom": 3.3, "band_gap_eV": 0.0, "states_at_fermi_level_per_eV_per_atom": 0.32, "unenhanced_sommerfeld_coefficient_mJ_per_K2_per_mol_of_atoms": 0.76, "density_g_per_cm3": 7.68, "volume_Å3_per_atom": 15.36, "magnetic_order": "ferromagnetic", "kind_of_order_is_decided_in_this_method": false, "net_moment_μB_per_formula_unit": 1.0, "formation_energy_with_spin_orbit_eV_per_atom": -0.612, "band_gap_with_spin_orbit_eV": 0.0, "states_at_fermi_level_with_spin_orbit_per_eV_per_atom": 0.33, "dimensions_of_bonding": 3, "is_polar": false, "nearest_neighbours_Å": {"Au–O": 1.97, "K–O": 2.78}, "neighbours": {"K": "8 O (4 at 2.78 and 4 at 2.84 Å)", "Au": "4 O at 1.97 Å [AuO₄ square, angles 87 to 93°]", "O": "2 Au at 1.97 Å (121° apart) and 2 K at 2.78 and 2.84 Å"}, "shortest_distances_of_other_pairs_Å": {"Au–Au": 3.26, "K–Au": 3.86}, "lowest_mixture_of_other_formulas": [{"formula": "KAuO2", "space_group": "Cmce", "share_of_atoms": 0.571, "formation_energy_eV_per_atom": -0.917, "structure_is_from": "our own calculations"}, {"formula": "Au2O3", "space_group": "Fdd2", "share_of_atoms": 0.357, "formation_energy_eV_per_atom": -0.144, "structure_is_from": "the Materials Project"}, {"formula": "O2", "space_group": "C2/m", "share_of_atoms": 0.071, "formation_energy_eV_per_atom": -0.028, "structure_is_from": "the Materials Project"}], "energy_above_that_mixture_meV_per_atom": -1}, "notes_on_the_results": {"notes": ["Through its 4 O, Au shares corners with 4 Au (Au–O–Au 121°). That count leaves out K.", "An estimate puts this formula's other structure higher. It rests on a stored DFT result in our DFT code's r²SCAN. The nearest is in space group P4_2/mmc, and is estimated to lie about 140 meV per atom higher.", "The relaxed crystal is itself among the listed phases, one from Alexandria.", "The magnetic order is undecided, since the lowest states are too close to rank with confidence."]}, "run_times": {"relaxation_and_ground_state": ["The learned potential PET-MAD, first guess at the structure, which DFT may not use (14 atoms): 10 s on 4 vCPUs (AMD EPYC).", "Our DFT code, r²SCAN single point, 6 runs (14 atoms): from 9 s (5×5×5 k-mesh, light settings) to 36 s (5×5×5 k-mesh, spin-polarised, light settings) on 4 vCPUs (Intel Xeon), summing to 2.1 min.", "Our DFT code, r²SCAN single point, 7 runs (14 atoms, spin-polarised): from 5 s (5×5×5 k-mesh, light settings) to 62 s (432 k-points) on 16 vCPUs, summing to 2.1 min.", "Our DFT code, r²SCAN relaxation (14 atoms, 200 k-points, spin-polarised, 5 steps): 17 s on 16 vCPUs (Intel Xeon).", "Our DFT code, r²SCAN single point with band energies, 2 runs (14 atoms, 432 k-points, spin-polarised): 21 s (bands at 9 k-points) and 34 s (bands at 149 k-points) on 16 vCPUs (Intel Xeon).", "Our DFT code, r²SCAN single point with density of states (14 atoms, 5×5×5 k-mesh, 10×10×10 k-mesh for the density of states, spin-polarised): 15 s on 16 vCPUs (AMD EPYC).", "Our DFT code, r²SCAN+SOC single point with density of states (14 atoms, 5×5×5 k-mesh, 10×10×10 k-mesh for the density of states): 34 s on 16 vCPUs (AMD EPYC).", "Together these used 75 vCPU-minutes."]}}